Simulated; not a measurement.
{"formula": "Ca3CoN3", "space_group": "Cmcm", "property": "magnetic ground state among collinear orders", "method": {"name": "r²SCAN", "program": "dft", "known_error": "On insulators without a U in our tests, it told rightly whether a magnet has a net moment or is an antiferromagnet in 124 of 135, missed measured ordered moments by 0.4 μB on average, and gave an order to 9 of 22 that really have none. Its competing phases and elements may have used one too. Put on one zero, their energies agreed within 0.13 meV per atom in nine of ten, but about one magnetic run in fifty ended in another state."}, "notes": ["The moments are spins alone, and a site's is that within a sphere whose radius is about 0.4 of its atom's shortest bond.", "A label such as N2 counts that element's sites, in the structure's order."], "caution": "Some of these results are doubtful; see the notes after them.", "values": {"magnetic_order": "antiferromagnetic", "kind_of_order_is_decided_in_this_method": true, "net_moment_μB_per_formula_unit": 0.0, "site_moments_μB": {"Co": [1.38, -1.38], "N2": [0.18, -0.18]}, "list_of_orders": [{"order": "the ground state's order (spins opposed in half of the Co–Co pairs at 4.51 Å, half at 5.07 Å and none at 6.54 Å)", "energy_meV_per_magnetic_atom": -12.0}, {"order": "spins opposed in half of the Co–Co pairs at 4.51 Å, half at 5.07 Å and half at 6.54 Å", "energy_meV_per_magnetic_atom": -10.6}, {"order": "spins opposed in all of the Co–Co pairs at 4.51 Å, all at 5.07 Å and none at 6.54 Å", "energy_meV_per_magnetic_atom": -0.7}, {"order": "spins opposed in all of the Co–Co pairs at 4.51 Å, half at 5.07 Å and half at 6.54 Å", "energy_meV_per_magnetic_atom": -0.6}, {"order": "parallel spins", "energy_meV_per_magnetic_atom": 0}]}, "structure": {"cell": {"a": 8.505, "b": 9.931, "c": 4.972}, "sites": [["Ca", "4c", 0, 0.1074, 0.25], ["Ca", "8g", 0.2218, 0.3787, 0.25], ["Co", "4c", 0, 0.6896, 0.25], ["N", "4c", 0, 0.876, 0.25], ["N", "8g", 0.1982, 0.634, 0.25]], "relaxed_in": "r²SCAN", "starting_structure": "a calculated one from the Open Quantum Materials Database"}, "ground_state": {"method": "r²SCAN", "program": "dft", "energy_above_hull_meV_per_atom": 23}, "notes_on_the_results": {"notes": ["By their coarse meshes of k-points, the list's energies can be several meV off.", "The crystal lies 23 meV per atom above another structure of this formula, one from the Materials Project in space group P6_3/m.", "Spins are opposed in half of the Co–Co pairs at 4.51 Å and in all at 4.97 Å. The spins form (001) layers 2.5 Å apart, two up and two down.", "This is the lowest state found from 15 collinear starts. The list's distances and energies, per Co, are from rougher runs with fewer k-points, on the structure relaxed from parallel spins. With the full k-points, and relaxed only where that promised a gain, this state lies 12.2 meV per Co below parallel spins. Relaxing this order promised next to no gain, so its structure is the one to which the parallel start relaxed. The list leaves out further states, from +2.2 up.", "By our own fit to the orders' energies, the couplings compete. So a non-collinear order, which this search leaves out, may be lower.", "Calculated moments can open a gap as narrow as this crystal's in one that is really a metal, as r²SCAN's do in TaSe₂, though a real gap may also be wider."]}}